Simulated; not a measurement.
{"formula": "La4NiIr", "space_group": "C2/m", "property": "plasma frequency and Fermi velocity", "method": {"name": "r²SCAN", "program": "The DFT code and BoltzTraP2 26.3.1", "known_error": "In our tests on 28 metals, its plasma frequencies missed the measured ones by 13% in the median and were mostly too high, most of all in the magnets Fe and FeSn, at 1.7 and 2.6 times the measured."}, "notes": ["BoltzTraP2 interpolated the bands from 6388 irreducible k-points. The sums over the Fermi surface are at 300 K, without spin–orbit coupling. The plasma frequency is Drude's, unscreened. All electrons are taken to have one mean free path λ, which isn't calculated. Correlations that make electrons heavier are left out.", "These are the figures of the magnetic order that is given, and can change much with that order."], "caution": "The crystal's structure or ground state is in some doubt; see the notes after the results.", "values": {"plasma_frequency_eV": 3.31, "rms_fermi_velocity_1e5_m_per_s": 3.89, "resistivity_times_mean_free_path_1e-16_ohm_m2": 18.4, "lowest_plasma_frequency_eV": 2.68, "highest_plasma_frequency_eV": 3.68, "resistivity_times_mean_free_path_along_best_axis_1e-16_ohm_m2": 15.2, "resistivity_times_mean_free_path_along_worst_axis_1e-16_ohm_m2": 27.1, "spin_polarisation_of_current_percent": 1}, "structure": {"cell": {"a": 12.617, "b": 4.271, "c": 7.318, "beta": 101.28}, "sites": [["La", "4i", 0.1206, 0, 0.3742], ["La", "4i", 0.3824, 0, 0.125], ["Ni", "2a", 0, 0, 0], ["Ir", "2d", 0, 0.5, 0.5]], "relaxed_in": "r²SCAN", "starting_structure": "a calculated one from the Alexandria database"}, "ground_state": {"method": "r²SCAN", "program": "dft", "energy_above_hull_meV_per_atom": 35, "magnetic_order": "ferromagnetic", "kind_of_order_is_decided_in_this_method": false}, "notes_on_the_results": {"notes": ["The plasma frequency is 3.68 eV along b, 3.50 at 2° from c and 2.68 at 2° from the normal to the bc plane, with a root mean square of 3.31.", "The resistivity times λ is 15.2 × 10⁻¹⁶ Ω m² along b, 16.7 along c and 27.1 normal to the bc plane, with a harmonic mean of 18.4.", "The mean plasma frequency is 2.36 eV for the majority spin and 2.33 eV for the minority spin, which add in squares. In these sums the two spins have 0.46 and 0.43 states per eV and atom, with root-mean-square velocities of 3.85 and 3.93 × 10⁵ m/s. With one relaxation time, the current's spin polarisation is 1%, in favour of the majority spin.", "The remaining notes are on the crystal's structure and ground state.", "The magnetic order is undecided, since the lowest states are too close to rank with confidence. DFT often gives a metal weak moments that the real one lacks, so this one's may not be real."]}, "run_times": {"this_property": ["r²SCAN single point with band energies, 17 runs (6 atoms, 560 k-points, spin-polarised): from 42 s (bands at 121 k-points) to 5.0 min (bands at 912 k-points) on 16 vCPUs, summing to 22 min.", "BoltzTraP2, band interpolation and Boltzmann transport, 4 runs (6 atoms): from 4 s (11 bands, 121 irreducible k-points) to 36 s (12 bands, 2,318 irreducible k-points) on 4 vCPUs (AMD EPYC), summing to 54 s.", "BoltzTraP2, band interpolation and Boltzmann transport (6 atoms, 12 bands, 6,388 irreducible k-points): 97 s on 32 vCPUs (AMD EPYC).", "Together these used 6.8 vCPU-hours."]}}